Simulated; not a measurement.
{"title": "SiHCl(g) → SiHCl*, at two bonded surface atoms (bare Ge and bare Ge) on otherwise H-covered Si(110)", "sort": "addition to dangling bonds", "process": "epitaxy on Si from the vapour, or its doping, pretreatment or contamination", "equation": "SiHCl(g) → SiHCl*", "surface": "H-covered Si(110): unreconstructed. Each dangling bond bears H, except at the reacting site. The site is two bonded surface atoms (Ge and Ge), which are bare. What it costs to uncover a site isn't counted. In the equation, * marks a group on the surface.", "molecules": ["chlorosilylene"], "series": [{"series": "addition to dangling bonds, as the reaction changes (crystal: Si; face: (110); cover of the other sites: H; at two bonded surface atoms (bare Ge and bare Ge))", "what_changes": "the reaction", "here": "SiHCl(g) → SiHCl*"}, {"series": "addition to dangling bonds, as the face changes (reaction: SiHCl(g) → SiHCl*; crystal: Si; cover of the other sites: H; site's atoms: Ge and Ge)", "what_changes": "the face", "here": "(110), at two bonded surface atoms (bare Ge and bare Ge)"}, {"series": "addition to dangling bonds, as the site's atoms change (reaction: SiHCl(g) → SiHCl*; crystal: Si; face: (110); cover of the other sites: H; site: two bonded surface atoms)", "what_changes": "the site's atoms", "here": "at two bonded surface atoms (bare Ge and bare Ge)"}], "method": {"slab": "The slab has 5 atomic layers, and was built at the bulk's r²SCAN+rVV10 lattice constants. Its lowest layer is held, as is the underside's ending of H. The top's reconstruction and cover were chosen, and weren't tested against others. For this record DFT relaxed all but the 24 held atoms of the slab's 82 (Ge₂Si₅₈H₂₂), in a periodic cell of 11.53 by 10.87 Å at 90° (1.25 nm²) that is 27.5 Å high.", "dft": "Plane-wave PAW DFT in our DFT code, with a cutoff of 510 eV (around which the plane waves fade out), a 2×2 mesh of k-points shifted from Γ by 0.5 and 0.5 of a step, Gaussian smearing of 0.02 eV and a dipole correction. Each gas is one molecule in a box, at the same cutoff. Structures were converged on r²SCAN+rVV10's own forces, to 0.03 eV/Å unless a doubt says otherwise, by our optimiser, in which a learned potential only chooses the next point. Each energy is then a single point with a search for lower electronic states, magnetic ones included. The values in HSE06-D3(BJ), rev-vdW-DF2 and RPBE are such single points on r²SCAN+rVV10's structures, and not those methods' own minima or saddles. RPBE has no dispersion term, so can put a state that dispersion binds, as it does a large adsorbed molecule, far too high.", "search": "Paths were searched with the potential PET-MAD (PET-MAD-S 1.6, learned from r²SCAN without spin), with D3(BJ) added. From 1 choice of reacting atoms it relaxed 80 poses with the bonds half made, tried to climb from 3 of them to saddles, and drove the bonds from 10 other starts, and found 8 paths, repeats included. One of the lowest paths was then tried in DFT. A lower path, or another reaction altogether, may exist. Any barrier between the gas and the path's start wasn't searched for in DFT.", "clusters": "A value “on a cluster” is the slab's in HSE06-D3(BJ), plus the named method's less HSE06-D3(BJ)'s on H13ClGe2Si5, which is cut from each structure around the reacting atoms, with H on its 10 cut bonds. A gas is its own cluster. Those runs are our DFT code's, all-electron and scalar-relativistic, with the functionals in x2c-TZVPPall with added diffuse functions, and with no counterpoise correction. CCSD(T) is on restricted Hartree–Fock orbitals, with a frozen core and frozen natural orbitals, in x2c-TZVPPall, and MP2 adds the step to x2c-QZVPPall with diffuse functions, without extrapolating. Whatever the cluster leaves out, such as most of a molecule's binding by dispersion, stays the hybrid's. As a test of the cut, the change from r²SCAN+rVV10 to HSE06-D3(BJ) in the reaction energy differs by 0.06 eV between cluster and slab, or 2% of that value.", "zero_point_terms": "They are harmonic, from the vibrations of 11 atoms at and around the reacting bonds, with all the others held. Each is for r²SCAN+rVV10's own states, and needn't suit a method whose value is between others."}, "known_errors": ["This sort of step missed our check against measurements. Against the measured activation energy of acetylene's sticking on Si(001), with zero-point terms added and the lowest of our mechanisms, r²SCAN+rVV10 was 0.50 eV too low (311% of its size). On the same structures the error was 0.48 eV (302%) in HSE06-D3(BJ), 0.41 eV (255%) in rev-vdW-DF2, 0.01 eV (6%) in RPBE. An apparent activation energy of sticking is only a rough measure of the saddle's energy from the gas.", "In 94 random steps of this kind, a second search with two to four times the tries found a path more than 0.1 eV lower, or one with no barrier, in 6, where barriers averaged 1.0 eV. Six slower ones hadn't ended, and neither search can find a mechanism that wasn't among its routes.", "On our structures, mostly of non-metals, VASP's single points repeated 133 of r²SCAN+rVV10's barriers to 0.008 eV on average (1% of their mean size), and 159 reaction energies to 0.012 eV (1%). A finer k-mesh moved such values by under 0.01 eV on average (under 1%), and by 0.17 eV at most.", "Energies are electronic ones, extrapolated to no smearing, with no zero-point, thermal or entropy terms and no spin–orbit coupling. They hold for this slab and coverage, and the slab's size wasn't varied for this case."], "reacting_bonds": {"site_and_mechanism": "the Si atom bridges the two sites", "bonds_to_form": ["Si83–Ge5", "Si83–Ge2"]}, "outcome": "No barrier was found along this path. DFT followed it downhill to the reacted state. It starts 0.28 eV below the reactants apart, with the gas's nearest atom 3.5 Å from one of the surface's.", "values": [{"quantity": "barrier from the path's start to its end", "definition": "No saddle was found, in r²SCAN+rVV10. The other methods didn't test that.", "eV": {"r²SCAN+rVV10": 0.0}}, {"quantity": "reaction energy", "definition": "The energy of the path's end less that of the reactants apart. It's negative where the step releases energy. The product is the minimum in which this path ends, and may not be the lowest.", "eV": {"r²SCAN+rVV10": -2.59, "CCSD(T) on a cluster": -2.43, "HSE06-D3(BJ)": -2.56, "rev-vdW-DF2": -2.05, "RPBE": -1.58, "ωB97M-V on a cluster": -2.25}, "agreement": "The slab's 3 methods with dispersion agree on the sign, and span 0.54 eV, or 21% of r²SCAN+rVV10's value. RPBE, without dispersion, has the same sign as r²SCAN+rVV10.", "zero_point_term_to_add_eV": {"r²SCAN+rVV10": 0.12}}], "states": {"about": "All of these are r²SCAN+rVV10's, unless a key names another method. An atom's number is its place in the cell, and a bonded neighbour is any atom within about 1.3 times the sum of the covalent radii, which at a saddle can be a mere contact. Energies count from the surface before the step, with any arriving gas far away. Stiff vibrations are the harmonic ones above 1300 cm⁻¹, of the atoms around the reacting bonds alone. Bader's charges are left out where their basins were doubtful, and on a slab with covalent bonds between like atoms, where their signs can mislead. Löwdin's are on another scale, and are too positive by the electrons that their orbitals miss, as their mean shows. A slab's gap and edges are those of the whole thin slab at its k-points, surface states and underside included, so they aren't the material's own. Those points omit Γ, so they can overstate even the slab's gap, and serve only to compare states. Where a molecule has no bound empty level, its LUMO is a state of its box. The dipole is the whole cell's, and is positive where its positive end is on top.", "in_order": [{"state": "the surface before the step", "is": "a minimum", "stiff_vibrations_per_cm": [2130, 2158], "bonded_neighbours_Å": {"Ge2": "Ge5 2.40, Si4 2.44, Si14 2.52", "Ge5": "Si3 2.38, Si17 2.38, Ge2 2.40"}, "loewdin_charges_e": {"Ge2": -0.13, "Ge5": 0.16, "mean of all atoms": 0.04}, "gap_eV": {"r²SCAN+rVV10": 1.15, "HSE06-D3(BJ)": 1.58}, "band_edges_from_the_vacuum_eV": {"r²SCAN+rVV10": {"highest_filled": -5.23, "lowest_empty": -4.08}, "HSE06-D3(BJ)": {"highest_filled": -5.43, "lowest_empty": -3.86}}, "dipole_e_Å": -0.05}, {"state": "the arriving gas", "is": "a molecule of SiHCl", "stiff_vibrations_per_cm": [2000], "bonded_neighbours_Å": {"Si83": "H85 1.53, Cl84 2.08"}, "loewdin_charges_e": {"Si83": 0.46, "mean of all atoms": 0.06}, "homo_lumo_gap_eV": {"r²SCAN+rVV10": 2.43, "HSE06-D3(BJ)": 3.25}}, {"state": "the path's start", "is": "no minimum, but the point from which DFT's free relaxation began, as the potential's search placed it", "energy_eV": -0.28, "lengths_Å": {"Si83–Ge5": 4.21, "Si83–Ge2": 3.81}}, {"state": "the path's end", "is": "a minimum", "energy_eV": -2.59, "lengths_Å": {"Si83–Ge5": 2.35, "Si83–Ge2": 2.35}, "stiff_vibrations_per_cm": [2154, 2175, 2212], "bonded_neighbours_Å": {"Ge2": "Si83 2.35, Si14 2.37, Si4 2.38, Ge5 2.51", "Ge5": "Si83 2.35, Si17 2.37, Si3 2.37, Ge2 2.51", "Si83": "H85 1.48, Cl84 2.05, Ge5 2.35, Ge2 2.35"}, "loewdin_charges_e": {"Ge2": -0.16, "Ge5": -0.15, "Si83": 0.62, "mean of all atoms": 0.04}, "gap_eV": {"r²SCAN+rVV10": 1.79, "HSE06-D3(BJ)": 2.19}, "dipole_e_Å": -0.08}]}, "structures": {"about": "Positions in Å of the reacting groups and the atoms that hold them, with the vacuum along +z. The slab is periodic in its plane, so two bonded atoms may be printed a cell apart. The minima and saddles are r²SCAN+rVV10's.", "the path's start": "Ge2 3.70 1.10 15.39; Si3 7.68 1.33 14.86; Si4 1.92 2.69 14.90; Ge5 5.57 2.38 14.57; Si14 3.88 0.06 13.08; Si17 5.74 4.11 12.95; Si83 4.92 2.44 18.74; Cl84 5.25 1.27 20.43; H85 3.46 2.71 19.07", "the path's end": "Ge2 3.77 1.29 14.90; Si3 7.71 1.31 14.83; Si4 1.89 2.75 14.83; Ge5 5.82 2.75 14.87; Si14 3.84 -0.09 12.98; Si17 5.77 4.17 12.98; Si83 4.74 2.14 16.87; Cl84 5.82 1.11 18.27; H85 3.80 3.04 17.58"}, "run_times": ["relaxations with the learned potential PET-MAD and D3(BJ) (82 atoms): 38 s on 8 vCPUs (Intel Xeon).", "search for the step's paths with the learned potential PET-MAD and D3(BJ) (85 atoms): 681 s on 16 vCPUs (AMD EPYC).", "r²SCAN+rVV10 relaxation in our DFT code, with the learned potential PET-MAD choosing the steps (82 atoms): 61 s on 16 vCPUs (AMD EPYC).", "r²SCAN+rVV10 single point in our DFT code, with a search for lower electronic states, 3 runs (82 to 85 atoms): 78 to 111 s each on 16 vCPUs (AMD EPYC, Intel Xeon 6975P-C).", "r²SCAN+rVV10 relaxation of a molecule in our DFT code, with the learned potential PET-MAD choosing the steps (3 atoms): 22 s on 8 vCPUs (Intel Xeon).", "r²SCAN+rVV10 single point of a molecule in our DFT code, with a search for lower electronic states (3 atoms): 26 s on 8 vCPUs (AMD EPYC).", "r²SCAN+rVV10 search for saddles and their ends in our DFT code, with the learned potential PET-MAD choosing the steps (85 atoms): 161 s on 16 vCPUs (AMD EPYC).", "rev-vdW-DF2 single point of a molecule in our DFT code, with a search for lower electronic states (3 atoms): 26 s on 8 vCPUs (AMD EPYC).", "RPBE single point of a molecule in our DFT code, with a search for lower electronic states (3 atoms): 14 s on 8 vCPUs (AMD EPYC).", "HSE06-D3(BJ) single point of a molecule in our DFT code, with a search for lower electronic states (3 atoms): 21 s on 8 vCPUs (AMD EPYC).", "rev-vdW-DF2 single point in our DFT code, with a search for lower electronic states, 2 runs (82 to 85 atoms): 45 to 169 s each on 16 vCPUs (AMD EPYC, Intel Xeon).", "RPBE single point in our DFT code, with a search for lower electronic states, 2 runs (82 to 85 atoms): 30 to 50 s each on 16 vCPUs (AMD EPYC, Intel Xeon).", "HSE06-D3(BJ) single point in our DFT code, with a search for lower electronic states (82 atoms): 18 s on one H200.", "HSE06-D3(BJ) single point in our DFT code, with a search for lower electronic states (85 atoms): 926 s on 16 vCPUs (Intel Xeon).", "r²SCAN+rVV10 force constants by finite differences in our DFT code, 2 runs (82 to 85 atoms): 521 to 710 s each on 16 vCPUs (AMD EPYC, Intel Xeon).", "r²SCAN+rVV10 force constants by finite differences in our DFT code (3 atoms): 46 s on 8 vCPUs (AMD EPYC).", "single points of a molecule or a capped cluster in HSE06-D3(BJ), ωB97M-V, r²SCAN+rVV10, in a triple-zeta basis, in our DFT code, 3 runs (3 to 21 atoms): 5 to 36 s each on 8 vCPUs (AMD EPYC, Intel Xeon).", "CCSD(T) of a molecule or a capped cluster in a triple-zeta basis, with MP2 in a quadruple-zeta one, in our DFT code (18 atoms): 68 s on 16 vCPUs (AMD EPYC).", "CCSD(T) of a molecule or a capped cluster in a triple-zeta basis, with MP2 in a quadruple-zeta one, in our DFT code (3 atoms): 7 s on 8 vCPUs (AMD EPYC).", "CCSD(T) of a molecule or a capped cluster in a triple-zeta basis, with MP2 in a quadruple-zeta one, in our DFT code (21 atoms): 77 s on 32 vCPUs (Intel Xeon)."]}